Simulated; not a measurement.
{"formula": "CaYRu4", "space_group": "F-43m", "property": "Bader charges", "method": {"name": "r²SCAN, with Bader's analysis of the density", "program": "our DFT code", "known_error": "In our tests on over 100 crystals, our DFT code's and VASP's mean charges of an element differed by 0.01 e in the median, and by about 0.3 e at most, in perchlorates, where our DFT code's match a calculation with all the electrons."}, "notes": ["A Bader charge is not an oxidation state: in a salt it's usually smaller, and in an alloy it also counts how the atoms share the space.", "Our own script averages the atoms' charges, and gives any maximum of the density on a bond between two like atoms of a non-metal or metalloid to those atoms.", "Electrons between the atoms, as in an electride, count as an atom's unless the density has a maximum there.", "The remaining notes are on the crystal's structure and ground state.", "r²SCAN can give a metal moments that are too large, or that the real one lacks, and can choose the wrong order."], "caution": "The crystal's structure or ground state is in some doubt; see the notes after the results.", "values": {"mean_charges_e": {"Ca": 1.29, "Y": 1.64, "Ru": -0.73}, "mean_basin_volumes_Å3": {"Ca": 12.2, "Y": 14.8, "Ru": 20.1}}, "structure": {"cell": {"a": 7.54}, "sites": [["Ca", "4a", 0, 0, 0], ["Y", "4c", 0.25, 0.25, 0.25], ["Ru", "16e", 0.625, 0.625, 0.625]], "relaxed_in": "r²SCAN", "starting_structure": "a calculated one from the Alexandria database"}, "ground_state": {"method": "r²SCAN", "program": "our DFT code", "energy_above_hull_meV_per_atom": 59, "magnetic_order": "ferromagnetic"}, "notes_on_the_results": {"notes": ["The remaining notes are on the crystal's structure and ground state.", "The ground state leaves out spin–orbit coupling, which is strong on Ru, and can change or remove the moments, and with them the order and any gap."]}, "run_times": {"this_property": ["Our DFT code, r²SCAN single point with Bader charges (6 atoms, 1,024 k-points, spin-polarised): 50 s on 4 vCPUs (AMD EPYC)."]}}